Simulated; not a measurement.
{"material": "amorphous Ho₂Si₂O₇ on Si", "family": "amorphous insulators on silicon, germanium and other cubic channels", "design": {"channel": "Si", "host": "Si", "guest": "Ho", "share": 0.5, "nitrogen": 0}, "what": "one periodic stack of amorphous Ho₂Si₂O₇ and Si(001), with two interfaces", "formula": "Ho22O93Si110", "method": "A stack is periodic, with two abrupt interfaces on Si(001), and has no native oxide, interlayer, hydrogen or fixed charge. The insulator has just enough extra anions to take the electrons of the faces' cut bonds. The insulator was melted and quenched between the faces by the learned potential PET-MAD, with every mass set to 25 u, under restraints that keep the channel whole, its back bonds free of anions, the anions apart and the film unpolarised. Then r²SCAN relaxed it for up to about eight steps at one k-point, with the channel's inner planes held, and lined up the two sides by the potentials at their atoms. The insulator's edges are medians over 6 cells of the glass alone, which PET-MAD quenched and r²SCAN relaxed. They are from PBE0 with 1/ε∞ of exact exchange, in one snapshot of PET-MAD's zero-point and 300 K vibrations. The channel's edges are HSE06's at r²SCAN's lattice, with the valence edge raised as spin–orbit coupling raises r²SCAN's. The code is our DFT code, but for the channel's lattice and spin–orbit shift and the glass's ε∞, which are VASP's.", "check_against_measurements": {"summary": "This method failed its check, against internal photoemission from one group on 12 channels and photoemission from seven groups on silicon. Between channels, a change in the insulator's conduction edge over the channel's valence edge was 0.68 eV off (root mean square), where 0.5 was allowed and predicting no change gives 0.70. A change of insulator was 0.69 eV off for electrons, against 0.64, and 0.87 for holes, against 0.92. Without silica, both were about twice as far off as predicting no change. Against internal photoemission, the conduction edges of insulators other than silica lay 0.5 eV too low on silicon, on average, and 0.5 eV too high on germanium. Barriers for holes were 0.7 eV too high on average, and Al₂O₃'s and HfO₂'s on silicon 0.9 to 2.3 eV too high. Nine of the alloy channels weren't compared, SiGe among them. The channel's gap, which the barrier for electrons subtracts, is unchecked, as are the density, the permittivity and the bonds.", "properties": {}}, "known_limit": "Where our DFT code holds a lanthanide's 4f shell in the core, it uses pslibrary's PAW files with an added f projector. That projector was set by agreement with VASP, so a repeat in VASP isn't wholly independent.", "caveats": ["The potential feels no long-range field, and it sets where the ions near the interface end up, and so the interface's dipole. Melting eight pairs again in r²SCAN moved their mean barriers by up to 0.7 eV, and the standard errors leave that out.", "A stack has a gap if r²SCAN gives it over 0.3 eV at its one k-point. The others are averaged in, and the mean is unsound if they are the majority.", "The learned potential treated Ho as Y. DFT has Ho with its 4f shell in the core, so the edges leave out any 4f levels.", "By our own rule, a cell is partly crystallised if its cations' strongest Bragg peak is over half a perfect crystal's. Glassy ones have 0.15 to 0.4 of it, and some lie between.", "The hybrid's gaps of these glasses can miss those of real films by about 2 eV either way. Silica's is 9.9 eV against a measured 8.9 (Afanas'ev and Stesmans, 2000)."], "against_photoemission": "This very pair wasn't compared. In the check's Si₀.₆Hf₀.₄O₂ on Si, the insulator's conduction edge over the channel's valence edge is 0.28 eV above one group's measured value, and the barrier for holes is 1.22 eV above one group's measured value. In the check's SiO₂ on Si, the insulator's conduction edge over the channel's valence edge is 0.11 eV below the median of 3 series of measurements (whose values span 0.2 eV), and the barrier for holes is 1.13 eV above the median of 5 series of measurements (whose values span 0.5 eV). This design may miss by another amount.", "this_stack": {"electron_barrier_ev": 2.59, "hole_barrier_ev": 3.593, "r2scan_gap_at_one_k_point_ev": 1.31}, "mean_of_all_stacks": {"electron_barrier_ev": 2.072, "hole_barrier_ev": 4.111, "percent_with_a_gap": 100.0}, "partly_crystallised": false, "strongest_bragg_peak_of_the_cations": 0.196, "mean_atom_of_the_channel_faces": {"bonds_to_insulator_anions": 2.0, "bonds_to_insulator_cations": 0.0, "bonds_along_the_face": 0.0, "share_with_under_four_bonds": 0.0}, "largest_force_left_ev_angstrom": 0.075, "quench_ps": 13.8, "structure_from_learned_potential": {"lattice_angstrom": [[10.88, 0.0, 0.0], [0.0, 10.88, 0.0], [0.0, 0.0, 31.746]], "sites_fractional": [["Si", 0.0348, 0.0171, 0.426], ["Si", 0.234, 0.2289, 0.4279], ["Si", 0.0304, 0.5186, 0.4257], ["Si", 0.2304, 0.7293, 0.4258], ["Si", 0.5246, 0.0201, 0.4319], ["Si", 0.7269, 0.2326, 0.4278], ["Si", 0.5226, 0.5222, 0.4305], ["Si", 0.7321, 0.7317, 0.4306], ["Si", 0.1305, 0.3721, 0.3844], ["Si", 0.3806, 0.1228, 0.3875], ["Si", 0.1325, 0.8751, 0.3825], ["Si", 0.3788, 0.6235, 0.3866], ["Si", 0.6216, 0.3759, 0.3863], ["Si", 0.88, 0.1268, 0.3884], ["Si", 0.6255, 0.8746, 0.3882], ["Si", 0.8768, 0.6258, 0.3877], ["Si", 0.9987, 0.2513, 0.343], ["Si", 0.2574, 0.0018, 0.3421], ["Si", 0.9981, 0.7516, 0.3428], ["Si", 0.2549, 0.499, 0.3427], ["Si", 0.4976, 0.2513, 0.3431], ["Si", 0.753, 0.9998, 0.3447], ["Si", 0.5008, 0.7521, 0.3437], ["Si", 0.7517, 0.5002, 0.3439], ["Si", 0.125, 0.125, 0.2999], ["Si", 0.375, 0.375, 0.2999], ["Si", 0.125, 0.625, 0.2999], ["Si", 0.375, 0.875, 0.2999], ["Si", 0.625, 0.125, 0.2999], ["Si", 0.875, 0.375, 0.2999], ["Si", 0.625, 0.625, 0.2999], ["Si", 0.875, 0.875, 0.2999], ["Si", 0.0, 0.0, 0.257], ["Si", 0.25, 0.25, 0.257], ["Si", 0.0, 0.5, 0.257], ["Si", 0.25, 0.75, 0.257], ["Si", 0.5, 0.0, 0.257], ["Si", 0.75, 0.25, 0.257], ["Si", 0.5, 0.5, 0.257], ["Si", 0.75, 0.75, 0.257], ["Si", 0.125, 0.375, 0.2142], ["Si", 0.375, 0.125, 0.2142], ["Si", 0.125, 0.875, 0.2142], ["Si", 0.375, 0.625, 0.2142], ["Si", 0.625, 0.375, 0.2142], ["Si", 0.875, 0.125, 0.2142], ["Si", 0.625, 0.875, 0.2142], ["Si", 0.875, 0.625, 0.2142], ["Si", 0.0, 0.25, 0.1714], ["Si", 0.25, 0.0, 0.1714], ["Si", 0.0, 0.75, 0.1714], ["Si", 0.25, 0.5, 0.1714], ["Si", 0.5, 0.25, 0.1714], ["Si", 0.75, 0.0, 0.1714], ["Si", 0.5, 0.75, 0.1714], ["Si", 0.75, 0.5, 0.1714], ["Si", 0.125, 0.125, 0.1285], ["Si", 0.375, 0.375, 0.1285], ["Si", 0.125, 0.625, 0.1285], ["Si", 0.375, 0.875, 0.1285], ["Si", 0.625, 0.125, 0.1285], ["Si", 0.875, 0.375, 0.1285], ["Si", 0.625, 0.625, 0.1285], ["Si", 0.875, 0.875, 0.1285], ["Si", 0.9974, 0.9977, 0.084], ["Si", 0.2519, 0.2522, 0.083], ["Si", 0.9996, 0.4988, 0.0836], ["Si", 0.2495, 0.751, 0.0857], ["Si", 0.4964, 0.0019, 0.0843], ["Si", 0.7588, 0.2447, 0.0852], ["Si", 0.4996, 0.4966, 0.0856], ["Si", 0.7494, 0.756, 0.0861], ["Si", 0.125, 0.374, 0.038], ["Si", 0.3807, 0.1306, 0.038], ["Si", 0.1239, 0.8721, 0.0414], ["Si", 0.3698, 0.6211, 0.0436], ["Si", 0.6345, 0.3731, 0.0449], ["Si", 0.8753, 0.1184, 0.0379], ["Si", 0.6232, 0.8768, 0.0421], ["Si", 0.878, 0.6383, 0.0432], ["Si", 0.0305, 0.2173, 0.996], ["Si", 0.2366, 0.0095, 0.9996], ["Si", 0.0184, 0.7339, 0.9946], ["Si", 0.2302, 0.5229, 0.9957], ["Si", 0.5357, 0.2419, 0.997], ["Si", 0.7224, 0.0137, 0.9952], ["Si", 0.5209, 0.721, 0.0037], ["Si", 0.7342, 0.527, 0.0057], ["Si", 0.2364, 0.9142, 0.5827], ["O", 0.3816, 0.9493, 0.814], ["Ho", 0.3439, 0.2596, 0.8425], ["O", 0.5811, 0.8027, 0.7652], ["Si", 0.6816, 0.6724, 0.858], ["O", 0.9814, 0.7288, 0.5167], ["O", 0.3014, 0.9119, 0.5362], ["O", 0.8987, 0.2958, 0.5313], ["O", 0.5698, 0.475, 0.6564], ["Si", 0.607, 0.9317, 0.7399], ["O", 0.6691, 0.0896, 0.57], ["O", 0.484, 0.1215, 0.8684], ["O", 0.7899, 0.1619, 0.9121], ["O", 0.1122, 0.2189, 0.5723], ["O", 0.3745, 0.2558, 0.7028], ["O", 0.6095, 0.656, 0.5956], ["O", 0.2668, 0.3897, 0.641], ["O", 0.9009, 0.0267, 0.6137], ["O", 0.7857, 0.562, 0.6352], ["O", 0.6392, 0.4297, 0.5761], ["O", 0.2916, 0.7934, 0.4662], ["Ho", 0.0889, 0.6661, 0.9013], ["Si", 0.9963, 0.3063, 0.5737], ["Ho", 0.2864, 0.6217, 0.646], ["O", 0.2821, 0.7248, 0.9053], ["Ho", 0.7062, 0.7986, 0.6448], ["O", 0.9444, 0.5213, 0.8909], ["Si", 0.6445, 0.5227, 0.6159], ["O", 0.2974, 0.4884, 0.9524], ["O", 0.5213, 0.323, 0.9544], ["O", 0.6129, 0.6063, 0.9869], ["O", 0.622, 0.1235, 0.9827], ["O", 0.9259, 0.1378, 0.7703], ["O", 0.3618, 0.6232, 0.7764], ["O", 0.9987, 0.8012, 0.8588], ["O", 0.7477, 0.6562, 0.9052], ["O", 0.98, 0.7747, 0.947], ["O", 0.7203, 0.6181, 0.7137], ["O", 0.8564, 0.0275, 0.8376], ["O", 0.5345, 0.6509, 0.8655], ["O", 0.1656, 0.6753, 0.7018], ["O", 0.5016, 0.1847, 0.6234], ["O", 0.9984, 0.7049, 0.7776], ["O", 0.0864, 0.9043, 0.579], ["O", 0.8612, 0.8, 0.5983], ["Si", 0.2867, 0.3728, 0.692], ["Ho", 0.377, 0.9298, 0.6628], ["O", 0.3013, 0.3029, 0.4661], ["O", 0.2873, 0.803, 0.6124], ["Ho", 0.6213, 0.2461, 0.8947], ["O", 0.8166, 0.4907, 0.9645], ["O", 0.6306, 0.6232, 0.4474], ["Ho", 0.792, 0.7267, 0.774], ["O", 0.9509, 0.1385, 0.6841], ["Si", 0.4051, 0.3474, 0.5003], ["Si", 0.8121, 0.5275, 0.6865], ["Si", 0.3881, 0.8531, 0.4999], ["O", 0.7828, 0.7936, 0.4745], ["Ho", 0.8505, 0.9077, 0.8956], ["O", 0.4612, 0.9634, 0.474], ["O", 0.1208, 0.6235, 0.9804], ["Si", 0.3861, 0.0121, 0.8608], ["O", 0.7266, 0.8059, 0.8423], ["Ho", 0.2976, 0.2438, 0.5939], ["O", 0.2871, 0.9272, 0.9594], ["O", 0.7415, 0.5802, 0.8217], ["O", 0.0261, 0.4489, 0.5733], ["O", 0.9528, 0.5723, 0.6955], ["Ho", 0.0707, 0.0919, 0.8356], ["Ho", 0.6786, 0.2575, 0.5404], ["Si", 0.6107, 0.0842, 0.6158], ["Si", 0.9381, 0.92, 0.5814], ["O", 0.1802, 0.6927, 0.8264], ["O", 0.899, 0.2672, 0.6117], ["Ho", 0.9501, 0.6241, 0.5734], ["O", 0.4545, 0.3879, 0.8741], ["O", 0.286, 0.0362, 0.607], ["Si", 0.6161, 0.2068, 0.7851], ["Ho", 0.3849, 0.7443, 0.8283], ["O", 0.6491, 0.2754, 0.7428], ["Ho", 0.1561, 0.5651, 0.7611], ["O", 0.9634, 0.8132, 0.6827], ["O", 0.697, 0.2562, 0.8241], ["O", 0.3545, 0.5026, 0.7032], ["O", 0.1305, 0.6232, 0.4397], ["O", 0.4743, 0.477, 0.4786], ["O", 0.9833, 0.4356, 0.7816], ["Ho", 0.4747, 0.5131, 0.9221], ["Si", 0.0679, 0.7884, 0.8132], ["O", 0.4634, 0.7566, 0.9573], ["Si", 0.9349, 0.184, 0.9088], ["O", 0.1384, 0.1154, 0.9855], ["O", 0.4879, 0.0024, 0.7218], ["Ho", 0.8583, 0.4, 0.8334], ["O", 0.1325, 0.1236, 0.443], ["O", 0.0012, 0.0507, 0.9036], ["O", 0.2569, 0.0828, 0.8694], ["O", 0.7199, 0.1455, 0.6492], ["O", 0.222, 0.9906, 0.7067], ["O", 0.9825, 0.9246, 0.4616], ["Si", 0.3586, 0.8287, 0.9303], ["Ho", 0.325, 0.0947, 0.754], ["Si", 0.8673, 0.4043, 0.4966], ["O", 0.4689, 0.2044, 0.7908], ["O", 0.9794, 0.4427, 0.4667], ["O", 0.9832, 0.2625, 0.9501], ["O", 0.0782, 0.6514, 0.6284], ["O", 0.7013, 0.8959, 0.7032], ["O", 0.6739, 0.0521, 0.7747], ["Ho", 0.969, 0.3062, 0.7302], ["O", 0.8082, 0.3829, 0.6932], ["Ho", 0.0261, 0.9658, 0.7216], ["O", 0.5726, 0.9464, 0.6293], ["Si", 0.9121, 0.8439, 0.4973], ["O", 0.8615, 0.9116, 0.764], ["Ho", 0.4989, 0.6272, 0.7265], ["Si", 0.8285, 0.0354, 0.7889], ["Si", 0.8127, 0.5225, 0.9149], ["O", 0.4265, 0.8993, 0.8917], ["O", 0.2026, 0.1994, 0.7955], ["O", 0.9762, 0.26, 0.866], ["O", 0.4844, 0.7518, 0.5151], ["Si", 0.8731, 0.1474, 0.6411], ["O", 0.4387, 0.7378, 0.6764], ["O", 0.1041, 0.9217, 0.7932], ["O", 0.7649, 0.3164, 0.4705], ["Si", 0.0359, 0.6867, 0.6758], ["O", 0.7242, 0.4234, 0.8924], ["O", 0.5163, 0.2532, 0.5046], ["O", 0.7974, 0.5188, 0.5177], ["Ho", 0.6016, 0.6027, 0.5262], ["O", 0.6367, 0.119, 0.4431], ["O", 0.8847, 0.9453, 0.5341], ["O", 0.1572, 0.3786, 0.7179], ["O", 0.7618, 0.9341, 0.9559], ["Ho", 0.5802, 0.2868, 0.6813], ["O", 0.349, 0.3789, 0.5452]]}, "structure_after_r2scan": {"lattice_angstrom": [[10.88, 0.0, 0.0], [0.0, 10.88, 0.0], [0.0, 0.0, 31.746]], "sites_fractional": [["Si", 0.0305, 0.0186, 0.4271], ["Si", 0.2307, 0.2286, 0.4279], ["Si", 0.0288, 0.5206, 0.4259], ["Si", 0.2275, 0.731, 0.4262], ["Si", 0.5195, 0.0202, 0.4329], ["Si", 0.7226, 0.2299, 0.4275], ["Si", 0.5166, 0.5242, 0.4311], ["Si", 0.728, 0.7317, 0.4309], ["Si", 0.1277, 0.3726, 0.3848], ["Si", 0.3776, 0.1226, 0.3878], ["Si", 0.1281, 0.8762, 0.3834], ["Si", 0.3753, 0.6255, 0.3866], ["Si", 0.6173, 0.3754, 0.3872], ["Si", 0.877, 0.1264, 0.3885], ["Si", 0.6216, 0.8748, 0.3888], ["Si", 0.8737, 0.6256, 0.3883], ["Si", 0.9977, 0.2503, 0.343], ["Si", 0.2551, 0.0003, 0.3423], ["Si", 0.9968, 0.7509, 0.343], ["Si", 0.2533, 0.4983, 0.3427], ["Si", 0.4959, 0.2502, 0.3431], ["Si", 0.7512, 0.9986, 0.3447], ["Si", 0.4999, 0.7515, 0.3435], ["Si", 0.7496, 0.4989, 0.3442], ["Si", 0.125, 0.125, 0.2999], ["Si", 0.375, 0.375, 0.2999], ["Si", 0.125, 0.625, 0.2999], ["Si", 0.375, 0.875, 0.2999], ["Si", 0.625, 0.125, 0.2999], ["Si", 0.875, 0.375, 0.2999], ["Si", 0.625, 0.625, 0.2999], ["Si", 0.875, 0.875, 0.2999], ["Si", 0.0, 0.0, 0.257], ["Si", 0.25, 0.25, 0.257], ["Si", 0.0, 0.5, 0.257], ["Si", 0.25, 0.75, 0.257], ["Si", 0.5, 0.0, 0.257], ["Si", 0.75, 0.25, 0.257], ["Si", 0.5, 0.5, 0.257], ["Si", 0.75, 0.75, 0.257], ["Si", 0.125, 0.375, 0.2142], ["Si", 0.375, 0.125, 0.2142], ["Si", 0.125, 0.875, 0.2142], ["Si", 0.375, 0.625, 0.2142], ["Si", 0.625, 0.375, 0.2142], ["Si", 0.875, 0.125, 0.2142], ["Si", 0.625, 0.875, 0.2142], ["Si", 0.875, 0.625, 0.2142], ["Si", 0.0, 0.25, 0.1714], ["Si", 0.25, 0.0, 0.1714], ["Si", 0.0, 0.75, 0.1714], ["Si", 0.25, 0.5, 0.1714], ["Si", 0.5, 0.25, 0.1714], ["Si", 0.75, 0.0, 0.1714], ["Si", 0.5, 0.75, 0.1714], ["Si", 0.75, 0.5, 0.1714], ["Si", 0.125, 0.125, 0.1285], ["Si", 0.375, 0.375, 0.1285], ["Si", 0.125, 0.625, 0.1285], ["Si", 0.375, 0.875, 0.1285], ["Si", 0.625, 0.125, 0.1285], ["Si", 0.875, 0.375, 0.1285], ["Si", 0.625, 0.625, 0.1285], ["Si", 0.875, 0.875, 0.1285], ["Si", 0.9971, 0.9979, 0.0847], ["Si", 0.2513, 0.2526, 0.0829], ["Si", 0.0003, 0.4985, 0.0837], ["Si", 0.2494, 0.751, 0.0862], ["Si", 0.496, 0.0021, 0.0844], ["Si", 0.7586, 0.2446, 0.0856], ["Si", 0.4998, 0.4966, 0.086], ["Si", 0.749, 0.756, 0.0863], ["Si", 0.1243, 0.3742, 0.0373], ["Si", 0.3808, 0.132, 0.0381], ["Si", 0.1234, 0.8721, 0.0425], ["Si", 0.3691, 0.6207, 0.0444], ["Si", 0.6346, 0.3733, 0.0455], ["Si", 0.8746, 0.1176, 0.0386], ["Si", 0.6217, 0.8759, 0.0423], ["Si", 0.8787, 0.6383, 0.0439], ["Si", 0.0278, 0.2158, 0.9966], ["Si", 0.2348, 0.0106, 0.0015], ["Si", 0.0192, 0.7344, 0.9958], ["Si", 0.232, 0.5245, 0.9962], ["Si", 0.5381, 0.2419, 0.9977], ["Si", 0.7227, 0.012, 0.9963], ["Si", 0.5184, 0.7199, 0.0043], ["Si", 0.7344, 0.5272, 0.0068], ["Si", 0.2221, 0.9185, 0.5838], ["O", 0.3752, 0.9471, 0.8161], ["Ho", 0.3447, 0.2601, 0.8431], ["O", 0.5835, 0.8122, 0.7635], ["Si", 0.673, 0.6739, 0.8591], ["O", 0.973, 0.7339, 0.5194], ["O", 0.2887, 0.9107, 0.5377], ["O", 0.8956, 0.3, 0.531], ["O", 0.5575, 0.4751, 0.6558], ["Si", 0.6048, 0.9393, 0.7372], ["O", 0.644, 0.109, 0.5712], ["O", 0.4825, 0.1227, 0.8687], ["O", 0.7869, 0.1513, 0.9107], ["O", 0.0971, 0.224, 0.5774], ["O", 0.3606, 0.264, 0.7072], ["O", 0.5915, 0.6588, 0.5954], ["O", 0.2598, 0.3957, 0.6431], ["O", 0.872, 0.0264, 0.615], ["O", 0.7689, 0.5709, 0.6365], ["O", 0.6291, 0.4354, 0.5756], ["O", 0.2851, 0.7946, 0.4674], ["Ho", 0.0803, 0.6736, 0.9021], ["Si", 0.9805, 0.31, 0.5755], ["Ho", 0.2791, 0.6294, 0.6487], ["O", 0.2742, 0.7327, 0.9051], ["Ho", 0.6818, 0.8056, 0.641], ["O", 0.9397, 0.5273, 0.8907], ["Si", 0.6311, 0.5267, 0.6158], ["O", 0.3033, 0.492, 0.9532], ["O", 0.5269, 0.3228, 0.9545], ["O", 0.6119, 0.6057, 0.9883], ["O", 0.6241, 0.1235, 0.9836], ["O", 0.9242, 0.1406, 0.7688], ["O", 0.3507, 0.6356, 0.7784], ["O", 0.9904, 0.8089, 0.8605], ["O", 0.7331, 0.6491, 0.9066], ["O", 0.9782, 0.7772, 0.9487], ["O", 0.7024, 0.6192, 0.7168], ["O", 0.8542, 0.0309, 0.8359], ["O", 0.5254, 0.6534, 0.866], ["O", 0.1575, 0.6782, 0.7034], ["O", 0.4758, 0.1844, 0.6293], ["O", 0.9876, 0.7085, 0.7797], ["O", 0.0707, 0.9116, 0.5817], ["O", 0.8477, 0.8002, 0.5999], ["Si", 0.2765, 0.3825, 0.6943], ["Ho", 0.3643, 0.9395, 0.663], ["O", 0.2978, 0.302, 0.4664], ["O", 0.2729, 0.8102, 0.6151], ["Ho", 0.6206, 0.245, 0.8948], ["O", 0.8152, 0.4916, 0.9651], ["O", 0.6244, 0.6255, 0.4485], ["Ho", 0.7826, 0.729, 0.7751], ["O", 0.9366, 0.1471, 0.6831], ["Si", 0.4021, 0.3487, 0.4999], ["Si", 0.799, 0.5397, 0.6878], ["Si", 0.3796, 0.8567, 0.5011], ["O", 0.7778, 0.7944, 0.475], ["Ho", 0.844, 0.92, 0.8951], ["O", 0.4521, 0.9683, 0.4755], ["O", 0.1224, 0.6254, 0.981], ["Si", 0.3833, 0.0137, 0.862], ["O", 0.7218, 0.8072, 0.8442], ["Ho", 0.2835, 0.2485, 0.5961], ["O", 0.2865, 0.9267, 0.9619], ["O", 0.7334, 0.5825, 0.8227], ["O", 0.0078, 0.4527, 0.5782], ["O", 0.9331, 0.6011, 0.6969], ["Ho", 0.0687, 0.0954, 0.8358], ["Ho", 0.6775, 0.2693, 0.5396], ["Si", 0.5899, 0.0943, 0.6171], ["Si", 0.9214, 0.923, 0.5831], ["O", 0.1676, 0.6952, 0.8285], ["O", 0.8737, 0.2672, 0.6101], ["Ho", 0.9463, 0.6315, 0.5761], ["O", 0.4559, 0.3865, 0.8751], ["O", 0.2712, 0.0415, 0.6077], ["Si", 0.6138, 0.211, 0.7845], ["Ho", 0.3693, 0.7465, 0.8327], ["O", 0.6417, 0.2828, 0.7423], ["Ho", 0.1449, 0.5727, 0.7628], ["O", 0.976, 0.8356, 0.6809], ["O", 0.6942, 0.2592, 0.8239], ["O", 0.3491, 0.5102, 0.7051], ["O", 0.1284, 0.6246, 0.441], ["O", 0.4633, 0.4848, 0.4796], ["O", 0.9757, 0.4403, 0.782], ["Ho", 0.4789, 0.5108, 0.9235], ["Si", 0.0574, 0.7934, 0.8148], ["O", 0.4589, 0.7517, 0.9574], ["Si", 0.931, 0.1845, 0.9083], ["O", 0.1355, 0.1138, 0.9856], ["O", 0.4825, 0.0102, 0.7214], ["Ho", 0.8523, 0.4031, 0.8336], ["O", 0.1291, 0.1244, 0.4442], ["O", 0.0013, 0.0535, 0.9023], ["O", 0.2549, 0.0869, 0.87], ["O", 0.6988, 0.1536, 0.651], ["O", 0.2163, 0.0022, 0.7078], ["O", 0.9786, 0.9308, 0.4645], ["Si", 0.3554, 0.8295, 0.9317], ["Ho", 0.3213, 0.1001, 0.755], ["Si", 0.8637, 0.4059, 0.4951], ["O", 0.467, 0.2048, 0.7916], ["O", 0.9799, 0.4476, 0.468], ["O", 0.9759, 0.2594, 0.9507], ["O", 0.0722, 0.6564, 0.6298], ["O", 0.6936, 0.9044, 0.6988], ["O", 0.6722, 0.0587, 0.773], ["Ho", 0.9606, 0.3135, 0.7302], ["O", 0.8099, 0.3957, 0.6948], ["Ho", 0.0205, 0.9813, 0.7213], ["O", 0.5545, 0.9533, 0.6279], ["Si", 0.9042, 0.8478, 0.4985], ["O", 0.8541, 0.9138, 0.7622], ["Ho", 0.4878, 0.641, 0.7293], ["Si", 0.8259, 0.0383, 0.7874], ["Si", 0.8092, 0.5214, 0.9154], ["O", 0.4243, 0.904, 0.8942], ["O", 0.2011, 0.203, 0.7967], ["O", 0.9692, 0.2628, 0.8659], ["O", 0.4771, 0.7571, 0.517], ["Si", 0.8515, 0.1511, 0.6416], ["O", 0.4281, 0.7479, 0.678], ["O", 0.0961, 0.9256, 0.7945], ["O", 0.7679, 0.312, 0.4693], ["Si", 0.0305, 0.7007, 0.6765], ["O", 0.7268, 0.4165, 0.8932], ["O", 0.522, 0.2656, 0.5014], ["O", 0.7851, 0.5156, 0.5157], ["Ho", 0.5936, 0.6061, 0.525], ["O", 0.6341, 0.1163, 0.4442], ["O", 0.869, 0.9467, 0.5356], ["O", 0.146, 0.3913, 0.7195], ["O", 0.7608, 0.9331, 0.9565], ["Ho", 0.5576, 0.293, 0.6831], ["O", 0.3447, 0.368, 0.5456]]}, "definitions": "The barrier for holes is the channel's valence edge less the insulator's, and that for electrons is the insulator's conduction edge less the channel's. By our own rule, the glass's valence edge passes over one filled level for every 20 anions, which in oxides usually puts it 0.2 to 0.7 eV under the highest, and with nitrogen can put it further. Its conduction edge passes over up to as many empty levels that are spread over fewer than ten atoms.", "run_times": ["r²SCAN and HSE06 on the channel's crystal in our DFT code (8 atoms): 26 s on 16 vCPUs (Intel Xeon).", "melt, quench and vibrations of the glass with PET-MAD, 6 runs (110 atoms): 1,459 to 1,512 s each on 4 vCPUs (AMD EPYC).", "r²SCAN relaxation of the glass in our DFT code, 6 runs (110 atoms): 157 to 407 s each on 16 vCPUs (AMD EPYC, Intel Xeon).", "levels of the glass in our DFT code, once with HSE06 and twice with dielectric-dependent PBE0, 6 runs (110 atoms): 217 to 561 s each on 16 vCPUs (AMD EPYC, Intel Xeon).", "melt and quench of the insulator on the channel with PET-MAD, 10 runs (225 atoms): 557 to 1,465 s each on 16 vCPUs (AMD EPYC, Intel Xeon).", "r²SCAN relaxation of the stack in our DFT code, 10 runs (225 atoms): 136 to 339 s each on 16 vCPUs (AMD EPYC, Intel Xeon)."]}